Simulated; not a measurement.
{"formula": "MgBeB14", "space_group": "Imma", "property": "refractive index and optical absorption", "method": {"name": "r²SCAN by independent particles, moved to HSE06's gap, without excitons, local fields, phonons or spin–orbit coupling", "program": "dft", "known_error": "In our tests on 54 crystals with direct gaps over 1.2 eV, it missed the refractive index measured below the gap by 3% on average, while Abbe numbers were about a quarter too high, and absorption near the edge was often only half the measured."}, "notes": ["The onsets share the error of HSE06's gap. In our tests on 150 semiconductors to which it gave 1 to 4 eV, HSE06 missed the measured gap by 0.3 eV on average, and was up to about 1 eV too narrow in ionic ones.", "Coordinates of k are in the reciprocal axes of the conventional cell.", "The remaining notes are on the crystal's structure and ground state.", "The gap in r²SCAN is typically 20 to 30% too narrow, by our tests."], "values": {"refractive_index_at_long_wavelengths": 2.97, "electronic_permittivity": 8.81, "refractive_index_at_589_nm": 3.18, "refractive_index_at_589_nm_by_polarisation": {"along a": 3.23, "along b": 3.15, "along c": 3.16}, "birefringence_at_long_wavelengths": 0.054, "birefringence_at_589_nm": 0.077, "abbe_number": null, "onset_of_direct_absorption_at_1_per_μm_eV": 2.51, "onset_above_band_gap_eV": 0.88, "onset_of_direct_absorption_at_10_per_μm_eV": 2.94, "direct_absorption_at_589_nm_per_μm": 0, "efficiency_of_an_ideal_solar_cell_0.5_μm_thick_by_direct_absorption_percent": 8.5}, "structure": {"cell": {"a": 5.766, "b": 10.166, "c": 8.097}, "sites": [["Mg", "4e", 0, 0.25, 0.6353], ["Be", "4c", 0.25, 0.25, 0.25], ["B", "8h", 0, 0.0882, 0.1718], ["B", "8h", 0, 0.156, 0.3708], ["B", "8h", 0, 0.1665, 0.9722], ["B", "16j", 0.1599, 0.0632, 0.8381], ["B", "16j", 0.2476, 0.0812, 0.4532]], "relaxed_in": "r²SCAN", "starting_structure": "a calculated one from the Alexandria database"}, "ground_state": {"method": "r²SCAN", "program": "dft", "energy_above_hull_meV_per_atom": 0, "magnetic_order": "none"}, "notes_on_the_results": {"notes": ["Every transition is moved up by 0.42 eV, which makes the least direct gap 2.19 eV, as in HSE06. The band gap in HSE06 is 1.63 eV, and without phonons nothing is absorbed between the two.", "The transition across r²SCAN's least direct gap, at a point near k = (0.39, 0, 0.53), is forbidden or nearly so: its Kane energy 2|p|²/m is under 0.01 eV. The first transition at that point whose mean Kane energy is 1 eV or more lies 2.37 eV higher.", "Direct absorption that is under 1 per μm, but can still matter in a thick piece, begins at the least direct gap of 2.19 eV.", "Some polarisation reaches 1 per μm at 2.44 eV, and at 2.67 eV all of them do, a spread of 0.22 eV. By axis, it is first reached at 2.44 eV along a, 2.48 eV along b and 2.67 eV along c.", "Up to 9 eV, the mean ε₂, smoothed by 0.1 eV, has peaks of 2.2 at 3.0 eV and 16 at 7.0 eV.", "The mean index rises by 0.2386 from 656 to 486 nm, for an Abbe number of 9.2, which doesn't count, since the crystal absorbs at or near those wavelengths.", "Sunlight (AM1.5G) offers 24.6 mA/cm² above the band gap of 1.63 eV, of which a film 500 nm thick on a mirror, with no reflection at its front, absorbs 7.2 by direct transitions. With only the radiative loss of a perfect absorber with that gap, a film's efficiency would be 8.5%. With so indirect a gap a real film also absorbs with a phonon's help, as silicon does, and could be far more efficient."]}, "run_times": {"this_property": ["HSE06 single point with band energies (32 atoms, 75 k-points, bands at 7 k-points): 29 s on 16 vCPUs (Intel Xeon).", "r²SCAN single point with independent-particle optics (32 atoms, 75 k-points, 121 bands, k·p interpolation between the k-points): 48 s on 4 vCPUs (Intel Xeon).", "r²SCAN single point with independent-particle optics (32 atoms, 75 k-points, 1 k-point for the optics, 40 empty bands): 24 s on 4 vCPUs (Intel Xeon).", "Together these used 13 vCPU-minutes."]}}